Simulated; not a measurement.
{"formula": "TaSe2", "space_group": "P6_3/mmc", "property": "magnetic ground state among collinear orders", "method": {"name": "r²SCAN+rVV10", "program": "dft", "known_error": "On insulators without a U in our tests, it told rightly whether a magnet has a net moment or is an antiferromagnet in 124 of 135, missed measured ordered moments by 0.4 μB on average, and gave an order to 9 of 22 that really have none."}, "notes": ["The moments are spins alone, and a site's is that within a sphere whose radius is about 0.4 of its atom's shortest bond.", "The values with spin–orbit coupling rest on a further run, with no atom moved and the spins started along c. All the others leave it out.", "The ground state's band edges weren't searched for again with spin–orbit coupling, so its gap with that may be too wide. The ground state's two gaps alone don't show whether spin–orbit coupling has inverted the bands.", "The magnetic orders were compared without spin–orbit coupling, which is strong on Ta, and can change which is lowest."], "caution": "Some of these results are doubtful; see the notes after them.", "values": {"magnetic_order": "antiferromagnetic", "kind_of_order_is_decided_in_this_method": true, "net_moment_μB_per_formula_unit": 0.0, "site_moments_μB": {"Ta": [0.4, -0.4, 0.13, -0.13]}, "with_spin_orbit": {"sizes_of_spin_moments_μB": {"Ta": {"from": 0.12, "to": 0.38}}}, "without_it_on_the_same_k_points": {"sizes_of_spin_moments_μB": {"Ta": {"from": 0.13, "to": 0.4}}}, "list_of_orders": [{"order": "the ground state's order (spins opposed in all of the Ta–Ta pairs at 5.98 Å and all at 6.82 Å)", "energy_meV_per_magnetic_atom": -22}, {"order": "parallel spins (0.4 μB on Ta)", "energy_meV_per_magnetic_atom": 0}, {"order": "spins opposed in none of the Ta–Ta pairs at 5.98 Å and half at 6.82 Å (0.4 μB on Ta)", "energy_meV_per_magnetic_atom": 3.8}, {"order": "spins opposed in none of the Ta–Ta pairs at 5.98 Å and all at 6.82 Å (0.4 μB on Ta)", "energy_meV_per_magnetic_atom": 4.1}]}, "structure": {"cell": {"a": 3.45, "c": 13.07}, "sites": [["Ta", "2c", "1/3", "2/3", 0.25], ["Se", "4f", "1/3", "2/3", 0.6224]], "relaxed_in": "r²SCAN+rVV10", "starting_structure": "a calculated one from the Materials Project"}, "ground_state": {"method": "r²SCAN+rVV10", "program": "dft", "energy_above_hull_meV_per_atom": 0}, "notes_on_the_results": {"notes": ["By their coarse meshes of k-points, the list's energies can be several meV off.", "Spins are parallel out to 3.45 Å, and opposed in all of the Ta–Ta pairs at 5.98 Å and in all at 6.83 Å. The spins form (100) layers 2.0 to 4.0 Å apart, two up and two down.", "This is the lowest state found from nine collinear starts. The list's distances and energies, per magnetic atom, are from rougher runs with fewer k-points, on the structure relaxed from parallel spins. With the two compared states relaxed and with the full k-points, this state lies 23 meV per magnetic atom below parallel spins. The list leaves out the state without moments, which lies at +59. The atoms that count as magnetic here are half of the Ta.", "In its magnetic order, a distortion shifts atoms by up to 0.02 Å, which is averaged out in the structure that is given.", "Calculated moments can open a gap as narrow as this crystal's in one that is really a metal, as r²SCAN's do in TaSe₂, though a real gap may also be wider."]}}